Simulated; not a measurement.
{"formula": "CsNbO3", "space_group": "P2_1/c", "property": "phonon spectrum", "method": {"name": "harmonic phonons by finite displacements in r²SCAN", "program": "The DFT code for the forces and phonopy 4.13 for the interpolation, with our own scripts for the force constants and sums", "known_error": "In our tests of r²SCAN on insulators without moments, the highest optical frequency at Γ, without any longitudinal shift, was typically 1.3% from the measured one (91 crystals) and the entropy at 298 K 1.2% (62), with nine in ten within about 6 and 4%, but one soft polar mode was 30% too low."}, "notes": ["The force constants are from frozen waves at 8 distinct wavevectors, on a superlattice that is at least 10 Å across.", "The LO–TO splitting is from Born charges and ε∞ found by perturbation theory with r²SCAN.", "The sums over the modes are given whether or not the crystal survives to each temperature, and leave out anharmonicity and thermal expansion.", "An instability between the calculated wavevectors could be missed, as could a weak one to a uniform strain.", "The Debye temperature is that of a Debye spectrum with the same mean frequency, and can lie far from the usual one, which rests on the sound waves.", "Wavevectors q are in the reciprocal axes of the conventional cell.", "The remaining notes are on the crystal's structure and ground state.", "In a wide-gap oxide of Ti, V, Nb, Ta, Mo or W, the gap in r²SCAN is typically 0 to 15% below the measured edge of absorption, by our tests."], "caution": "Some of these results are doubtful; see the notes after them.", "structure": {"cell": {"a": 5.13, "b": 16.032, "c": 9.248, "beta": 93.16}, "sites": [["Cs", "4e", 0.0944, 0.2419, 0.2066], ["Cs", "4e", 0.3845, 0.6067, 0.0123], ["Nb", "4e", 0.0288, 0.5018, 0.3151], ["Nb", "4e", 0.4608, 0.6042, 0.5528], ["O", "4e", 0.108, 0.0442, 0.3504], ["O", "4e", 0.1712, 0.608, 0.6739], ["O", "4e", 0.2492, 0.0354, 0.0403], ["O", "4e", 0.2491, 0.5998, 0.3696], ["O", "4e", 0.3223, 0.0648, 0.766], ["O", "4e", 0.4392, 0.2109, 0.9563]], "relaxed_in": "r²SCAN", "starting_structure": "a measured one from the Crystallography Open Database"}, "values": {"has_imaginary_modes": false, "highest_frequency_cm-1": 876, "optical_frequencies_at_gamma_cm-1": [20, 32, 32, 33, 45, 48, 53, 53, 54, 54, 55, 57, 57, 60, 63, 64, 66, 68, 73, 75, 78, 78, 79, 79, 84, 85, 89, 92, 95, 122, 122, 126, 126, 146, 147, 156, 158, 172, 174, 181, 181, 184, 185, 187, 188, 189, 191, 199, 200, 203, 203, 216, 216, 219, 220, 228, 230, 247, 249, 256, 256, 262, 272, 273, 273, 277, 282, 283, 283, 301, 303, 336, 336, 343, 346, 355, 356, 380, 381, 402, 405, 430, 430, 441, 441, 454, 458, 479, 488, 496, 496, 509, 512, 518, 530, 531, 534, 593, 593, 605, 610, 613, 614, 702, 704, 720, 758, 763, 781, 821, 835, 838, 844, 847, 852, 872, 873], "frequencies_at_zone_boundary_cm-1": {"q = (0, 1/2, 0)": [14, 14, 20, 20, 34, 34, 39, 39, 48, 48, 51, 51, 57, 57, 58, 58, 60, 60, 63, 63, 67, 67, 76, 76, 80, 80, 81, 81, 88, 88, 110, 110, 122, 122, 126, 126, 147, 147, 157, 157, 173, 173, 181, 181, 184, 184, 188, 188, 190, 190, 200, 200, 203, 203, 216, 216, 220, 220, 229, 229, 248, 248, 256, 256, 266, 266, 275, 275, 280, 280, 283, 283, 302, 302, 336, 336, 345, 345, 356, 356, 380, 380, 406, 406, 430, 430, 441, 441, 456, 456, 483, 483, 497, 497, 511, 511, 531, 531, 534, 534, 593, 593, 608, 608, 616, 616, 706, 706, 759, 759, 774, 774, 836, 836, 845, 845, 856, 856, 873, 873], "q = (0, 0, 1/2)": [24, 24, 30, 30, 38, 38, 43, 43, 50, 50, 55, 55, 55, 55, 57, 57, 60, 60, 65, 65, 68, 68, 71, 71, 77, 77, 84, 84, 88, 88, 98, 98, 121, 121, 128, 128, 148, 148, 156, 156, 176, 176, 182, 182, 185, 185, 187, 187, 188, 188, 197, 197, 202, 202, 219, 219, 220, 220, 230, 230, 249, 249, 262, 262, 265, 265, 275, 275, 280, 280, 283, 283, 300, 300, 337, 337, 346, 346, 355, 355, 378, 378, 405, 405, 430, 430, 445, 445, 457, 457, 485, 485, 499, 499, 510, 510, 527, 527, 531, 531, 593, 593, 611, 611, 622, 622, 730, 730, 744, 744, 774, 774, 830, 830, 839, 839, 856, 856, 876, 876], "q = (0, 1/2, 1/2)": [25, 25, 29, 29, 31, 31, 46, 46, 48, 48, 56, 56, 57, 57, 58, 58, 60, 60, 66, 66, 68, 68, 74, 74, 77, 77, 84, 84, 86, 86, 95, 95, 121, 121, 128, 128, 148, 148, 156, 156, 176, 176, 183, 183, 184, 184, 187, 187, 188, 188, 197, 197, 202, 202, 219, 219, 220, 220, 229, 229, 248, 248, 262, 262, 268, 268, 273, 273, 280, 280, 283, 283, 300, 300, 337, 337, 346, 346, 355, 355, 378, 378, 404, 404, 430, 430, 445, 445, 458, 458, 483, 483, 499, 499, 511, 511, 527, 527, 530, 530, 593, 593, 616, 616, 619, 619, 717, 717, 762, 762, 765, 765, 832, 832, 839, 839, 856, 856, 876, 876], "q = (1/2, 0, 0)": [34, 37, 38, 42, 42, 45, 45, 47, 51, 57, 58, 60, 60, 62, 62, 63, 66, 69, 70, 71, 73, 77, 78, 85, 90, 90, 90, 92, 110, 110, 115, 119, 138, 140, 146, 147, 157, 157, 163, 164, 165, 166, 168, 170, 188, 192, 197, 197, 198, 200, 214, 214, 222, 222, 223, 224, 233, 235, 236, 241, 250, 250, 253, 255, 261, 263, 266, 267, 284, 285, 292, 295, 296, 296, 298, 300, 332, 333, 356, 359, 392, 397, 417, 417, 430, 432, 440, 441, 445, 445, 460, 461, 502, 506, 507, 511, 553, 555, 555, 557, 592, 593, 594, 595, 698, 703, 704, 705, 718, 733, 736, 745, 827, 829, 830, 836, 850, 855, 856, 857], "q = (1/2, 0, 1/2)": [34, 34, 38, 38, 46, 46, 48, 48, 55, 55, 57, 57, 62, 62, 65, 65, 68, 68, 70, 70, 73, 73, 80, 80, 88, 88, 97, 97, 112, 112, 115, 115, 140, 140, 145, 145, 156, 156, 163, 163, 166, 166, 167, 167, 191, 191, 194, 194, 208, 208, 214, 214, 222, 222, 223, 223, 233, 233, 236, 236, 251, 251, 254, 254, 265, 265, 265, 265, 285, 285, 293, 293, 299, 299, 300, 300, 330, 330, 357, 357, 394, 394, 415, 415, 433, 433, 440, 440, 445, 445, 460, 460, 504, 504, 509, 509, 549, 549, 556, 556, 592, 592, 600, 600, 694, 694, 712, 712, 730, 730, 732, 732, 828, 828, 835, 835, 851, 851, 857, 857], "q = (1/2, 1/2, 1/2)": [34, 34, 38, 38, 45, 45, 45, 45, 55, 55, 60, 60, 62, 62, 63, 63, 67, 67, 70, 70, 73, 73, 84, 84, 85, 85, 96, 96, 112, 112, 116, 116, 139, 139, 145, 145, 156, 156, 163, 163, 166, 166, 166, 166, 191, 191, 195, 195, 208, 208, 214, 214, 222, 222, 222, 222, 232, 232, 236, 236, 253, 253, 253, 253, 265, 265, 265, 265, 285, 285, 293, 293, 300, 300, 300, 300, 331, 331, 357, 357, 394, 394, 415, 415, 433, 433, 440, 440, 445, 445, 460, 460, 504, 504, 510, 510, 549, 549, 556, 556, 593, 593, 599, 599, 695, 695, 711, 711, 730, 730, 732, 732, 829, 829, 835, 835, 852, 852, 856, 856], "q = (1/2, 1/2, 0)": [36, 36, 38, 38, 44, 44, 47, 47, 53, 53, 57, 57, 60, 60, 64, 64, 68, 68, 72, 72, 75, 75, 82, 82, 90, 90, 91, 91, 110, 110, 118, 118, 138, 138, 147, 147, 157, 157, 164, 164, 166, 166, 169, 169, 190, 190, 197, 197, 199, 199, 214, 214, 222, 222, 224, 224, 234, 234, 238, 238, 250, 250, 254, 254, 263, 263, 266, 266, 285, 285, 294, 294, 297, 297, 299, 299, 333, 333, 358, 358, 394, 394, 417, 417, 431, 431, 441, 441, 445, 445, 460, 460, 504, 504, 510, 510, 552, 552, 557, 557, 592, 592, 595, 595, 700, 700, 705, 705, 724, 724, 742, 742, 827, 827, 835, 835, 854, 854, 856, 856]}, "dispersion_cm-1": {"(ζ, 0, 0)": {"ζ = 0": [0, 0, 0, 20, 32, 32, 33, 45, 48, 53, 53, 54, 54, 55, 57, 57, 60, 63, "…", 844, 852, 854, 872, 873], "ζ = 1/4*": [16, 26, 31, 37, 38, 44, 49, 49, 50, 51, 54, 55, 57, 58, 60, "…", 840, 848, 855, 866, 867], "ζ = 1/2": [34, 37, 38, 42, 42, 45, 45, 47, 51, 57, 58, 60, 60, 62, 62, "…", 836, 850, 855, 856, 857]}, "(0, ζ, 0)": {"ζ = 0": [0, 0, 0, 22, 32, 33, 33, 45, 48, 53, 53, 54, 54, 55, 57, 58, 60, "…", 847, 852, 859, 872, 873], "ζ = 1/4*": [7, 10, 17, 22, 27, 34, 36, 46, 48, 49, 51, 53, 55, 56, 58, "…", 846, 854, 859, 872, 873], "ζ = 1/2": [14, 14, 20, 20, 34, 34, 39, 39, 48, 48, 51, 51, 57, 57, 58, 58, 60, 60, 63, 63, 67, 67, 76, 76, 80, 80, 81, 81, 88, 88, "…", 774, 774, 837, 837, 845, 845, 856, 856, 873, 873]}, "(0, 0, ζ)": {"ζ = 0": [0, 0, 0, 20, 32, 32, 33, 45, 49, 53, 54, 54, 54, 55, 57, 58, 60, "…", 844, 852, 865, 872, 873], "ζ = 1/4*": [17, 17, 25, 26, 29, 31, 42, 46, 50, 51, 53, 53, 55, 55, 57, "…", 841, 854, 860, 874, 876], "ζ = 1/2": [24, 24, 30, 30, 38, 38, 43, 43, 50, 50, 55, 55, 55, 55, 57, 57, 60, 60, 65, 65, 68, 68, 71, 71, 77, 77, 84, 84, 88, 88, "…", 774, 774, 830, 830, 839, 839, 856, 856, 876, 876]}}, "density_of_states": {"bin_width_cm-1": 50, "percent_of_modes": [7, 18, 5, 11, 9, 9, 5, 3, 5, 3, 5, 4, 2, 1, 4, 2, 4, 3]}, "mean_frequency_cm-1": 312, "mean_frequency_by_element_cm-1": {"Cs": 63, "Nb": 251, "O": 415}, "debye_temperature_of_the_mean_frequency_K": 599, "widest_gap_cm-1": 40, "branch_groups": [{"branches": 84, "range_cm-1": [0, 417], "kinetic_energy_percent": {"O": 47, "Cs": 29, "Nb": 24}}, {"branches": 2, "range_cm-1": [429, 433], "kinetic_energy_percent": {"O": 91}}, {"branches": 6, "range_cm-1": [439, 488], "kinetic_energy_percent": {"O": 92}}, {"branches": 20, "range_cm-1": [496, 781], "kinetic_energy_percent": {"O": 88, "Nb": 12}}, {"branches": 8, "range_cm-1": [821, 876], "kinetic_energy_percent": {"O": 90, "Nb": 10}}], "zero_point_energy_meV_per_atom": 58.0, "vibrational_free_energy_meV_per_atom": {"50 K": 57, "100 K": 53, "200 K": 38, "298 K": 14, "600 K": -96, "1000 K": -298}, "vibrational_entropy_J_per_K_mol_atoms": {"50 K": 4.3, "100 K": 10.0, "200 K": 19.6, "298 K": 26.9, "600 K": 42.2, "1000 K": 54.4}, "isochoric_heat_capacity_J_per_K_mol_atoms": {"50 K": 6.0, "100 K": 10.9, "200 K": 16.8, "298 K": 19.9, "600 K": 23.3, "1000 K": 24.3}, "isochoric_specific_heat_at_298_K_J_per_g_K": 0.363, "mean_on_site_force_constant_N_per_m": {"Cs": 38, "Nb": 557, "O": 211}, "rms_displacement_along_one_axis_at_298_K_Å": null, "rms_displacement_along_one_axis_at_0_K_Å": null, "rms_displacement_by_axis_at_298_K_Å": null}, "ground_state": {"method": "r²SCAN", "program": "dft", "energy_above_hull_meV_per_atom": 0, "magnetic_order": "none"}, "notes_on_the_results": {"notes": ["No mode is imaginary at the wavevectors that were calculated. Between them the interpolation dips to 8i cm⁻¹ in a few modes, which is probably its own error. Calculated directly at q = (1/8, 0, 0), where it gave 8i, the lowest mode is 13 cm⁻¹.", "The optical frequencies at Γ are without the shift of the longitudinal modes, which takes none above the highest.", "The zone's boundary is listed only where a wave doubles the cell. The softest mode there has 50% of its kinetic energy on Cs, 33% on Nb and 17% on O, and moves the atoms mostly along a.", "The displacements are unsettled and may be far off, and the sums at 50 to 200 K are less sure than the rest, since they rest on the longest waves, which the interpolation makes too soft.", "The dispersion's lines are in the reciprocal axes of the conventional cell, and run from Γ up to the wave that doubles the primitive cell. A point with * is interpolated, which is least sure for the lowest branches, and can make a real mode imaginary. At ζ = 0 the longitudinal modes have their shift for that direction. Here the interpolation may well make the lowest modes too soft. Only the lowest and the highest modes are listed, and … stands for the rest."]}, "run_times": {"this_property": ["r²SCAN single point, 302 runs: from 15 s (40 atoms, 32 k-points) to 12 min (320 atoms, 4 k-points) on 16 vCPUs, summing to 8.5 h.", "r²SCAN DFPT permittivity and Born charges with their ground state (40 atoms, 12 k-points, further k-points of its own for the field's response): 24 s on 16 vCPUs (AMD EPYC).", "phonopy, phonon spectrum and thermal properties from given force constants (40 atoms): 35 s on 4 vCPUs (Intel Xeon).", "phonopy, phonon density of states from given force constants (40 atoms): 3 s on 4 vCPUs (AMD EPYC).", "phonopy, phonon dispersion from given force constants (40 atoms): 2 s on 4 vCPUs (AMD EPYC).", "Together these used 136 vCPU-hours."]}}